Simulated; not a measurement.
{"formula": "NiAlP", "space_group": "F-43m", "property": "band gap", "method": {"name": "HSE06, without phonons or spin–orbit coupling", "program": "dft", "known_error": "In our tests HSE06 closed several narrow gaps, of up to 0.3 eV, and an optical one of 0.75 eV. A zero can also be false where the real crystal has a lower symmetry."}, "structure": {"cell": {"a": 5.431}, "sites": [["Ni", "4a", 0, 0, 0], ["Al", "4c", 0.25, 0.25, 0.25], ["P", "4d", 0.75, 0.75, 0.75]], "relaxed_in": "r²SCAN", "starting_structure": "a calculated one from the Alexandria database"}, "values": {"band_gap_eV": 0.0}, "ground_state": {"method": "r²SCAN", "program": "dft", "energy_above_hull_meV_per_atom": 95, "band_gap_eV": 0.0, "magnetic_order": "none"}, "notes_on_the_results": {"notes": ["The valence and conduction bands overlap, by at least 0.52 eV."]}, "run_times": {"this_property": ["HSE06 single point with band energies (3 atoms, 7×7×7 k-mesh, bands at 3 k-points): 6 s on 16 vCPUs (AMD EPYC)."]}}